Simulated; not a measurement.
{"formula": "BaAuAl2", "space_group": "R3m", "property": "Mössbauer parameters", "of": {"nucleus": "197Au"}, "method": {"name": "r²SCAN", "program": "dft", "known_error": "Those of linear gold(I) were 11 to 38% too small, and those of square-planar gold(III) up to 1.9 mm/s off, most of all where the measured one is near zero."}, "notes": ["Spin–orbit coupling is left out, which can move the gradients at and beside Au. In our tests it moved some heavy elements' by next to nothing, and Bi's in Bi₂Se₃ by over half.", "The line was fitted to shifts from −1.47 to +2.45 mm/s, so one outside that range may be further off."], "structure": {"cell": {"a": 4.443, "c": 18.683}, "sites": [["Ba", "3a", 0, 0, 0], ["Au", "3a", 0, 0, 0.183], ["Al", "3a", 0, 0, 0.5296], ["Al", "3a", 0, 0, 0.8013]], "relaxed_in": "r²SCAN", "starting_structure": "a calculated one from the Alexandria database"}, "values": {"sites": {"Au": {"isomer_shift_mm_per_s": null, "quadrupole_splitting_mm_per_s": 2.81, "Vzz_1e21_V_per_m2": 26.5, "asymmetry": 0, "Vzz_axis": "along c"}}}, "ground_state": {"method": "r²SCAN", "program": "dft", "energy_above_hull_meV_per_atom": 67, "magnetic_order": "none"}, "notes_on_the_results": {"notes": ["The parameters are for atoms at rest. Velocities are for the γ ray of 77.3 keV. The splitting has the sign of eQVzz, for the ground level's tabulated quadrupole moment Q of +547 mb (Stone, IAEA, INDC(NDS)-0833, 2021).", "At Au the isomer shift comes out as +4.66 mm/s.", "By Löwdin's projections in the DFT code, Au's d orbitals hold 9.56 electrons, and dxy + dx²−y² − (dxz + dyz)/2 − dz² is −0.12, with z along the axis of Vzz. These counts move charge from anions to cations, so they compare only between sites with like neighbours, and to about 0.03 electron. A positive imbalance makes Vzz more positive, but uneven p orbitals, which aren't counted, often outweigh it.", "The isomer shift is against a source in Pt, from the density at the nucleus by a straight line that is fitted to the measured shifts of 12 sites. It misses those by nearly a fifth of their range, so the shift isn't given as a value.", "The remaining notes are on the crystal's structure and ground state.", "Another structure of this formula, one from Alexandria in space group Cmcm, lies 67 meV per atom below the crystal."]}, "run_times": {"this_property": ["r²SCAN single point with electric field gradients (4 atoms, 10,584 k-points): 5.0 min on 4 vCPUs (Intel Xeon).", "r²SCAN single point with electric field gradients on a coarser k-mesh as a check (4 atoms, 4,000 k-points): 26 s on 4 vCPUs (Intel Xeon).", "r²SCAN single point (4 atoms, 2,646 k-points): 62 s on 4 vCPUs (Intel Xeon).", "Together these used 26 vCPU-minutes."]}}